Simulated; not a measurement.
{"formula": "KNpO4", "space_group": "P2_1/c", "property": "orbital make-up of the electronic states", "method": {"name": "r²SCAN, with Löwdin's projections of the states", "program": "our DFT code", "known_error": "In our tests on 61 crystals, our DFT code and VASP agreed within 0.05 eV on a centre and 1 point on a share nine times in ten, but another choice of orbitals often changes a share by 10 to 60% of itself, and typically moves a centre by 0.1 eV, or by 0.3 for an early metal's d and 0.7 for a metal's p."}, "notes": ["Our DFT code projects the states on free atoms' orbitals, made orthogonal by Löwdin's method, and our own script averages over energy, so counts and shares are approximate.", "A shell's centre is the mean energy of the middle 80% of its filled states, over all its element's atoms, and its marks are the means around their 10% and 90% points. Its count includes its share of the bonds, so a formally empty shell has one too.", "What a shell has below the lowest energy that is counted, as in the 2s bands of N, O and F, is left out, so its count can be short.", "Energies are from the valence-band top, and states are counted down to −12 eV, or −17 for K 3p. A shell may have gaps between its marks, so its centre is a mean and needn't be a level. Weight in a distant band can pull a mark far out, and the centre too.", "In reality the 5f states of Np are much changed by spin–orbit coupling and by correlation, which are left out, so their figures are only a rough guide.", "The shares of the highest filled and the lowest empty state are means over any states that are degenerate with them. Those within 0.3 eV can differ, since a flatter band nearby can outweigh that state.", "The rest of the states lies in shells that aren't named, such as most elements' outer s, or in no orbital, as between the atoms. Most metals' empty p shells aren't projected on, so their neighbours' counts and shares take in part of that weight.", "The d shell of Np is wide enough to take in part of the neighbours' states, so its weight in the filled states can be too high.", "The remaining notes are on the crystal's structure and ground state.", "Where empty 5f levels set the gap, that in r²SCAN can be far narrower than a hybrid functional's, and we haven't tested it against measurement.", "With spin–orbit coupling a gap in r²SCAN is usually too narrow, so it needn't be nearer the real one than the gap without."], "structure": {"cell": {"a": 6.207, "b": 5.762, "c": 5.829, "beta": 101.48}, "sites": [["K", "2a", 0, 0, 0], ["Np", "2d", 0.5, 0, 0.5], ["O", "4e", 0.2201, 0.1118, 0.4593], ["O", "4e", 0.4036, 0.6985, 0.7251]], "relaxed_in": "r²SCAN", "starting_structure": "a calculated one from the Alexandria database"}, "values": {"filled_shells": {"K 3p": {"electrons_per_atom": 6.0, "centre_eV": -11.45, "lower_mark_eV": -11.7, "upper_mark_eV": -11.2}, "Np 6d": {"electrons_per_atom": 1.7, "centre_eV": -3.29, "lower_mark_eV": -4.0, "upper_mark_eV": -2.0}, "Np 5f": {"electrons_per_atom": 3.6, "centre_eV": -1.93, "lower_mark_eV": -3.2, "upper_mark_eV": -0.3}, "O 2p": {"electrons_per_atom": 4.4, "centre_eV": -2.24, "lower_mark_eV": -3.8, "upper_mark_eV": -0.4}}, "shares_within_0.3_eV_of_the_valence_band_top_percent": {"O 2p": 68, "Np 5f": 23, "the rest": 8}, "shares_within_0.3_eV_of_the_conduction_band_bottom_percent": {"Np 5f": 100}, "shares_of_the_highest_filled_state_percent": {"O 2p": 65, "Np 5f": 24, "the rest": 10}, "shares_of_the_lowest_empty_state_percent": {"Np 5f": 100}}, "ground_state": {"method": "r²SCAN", "program": "our DFT code", "energy_above_hull_meV_per_atom": 46, "magnetic_order": "none"}, "notes_on_the_results": {"notes": ["The highest energy at which K 3p holds most of the states is −11.10 eV, and the next band begins 6.85 eV above that."]}, "run_times": {"this_property": ["Our DFT code, r²SCAN single point with density of states (12 atoms, 100 k-points, 900-point k-mesh for the density of states): 27 s on 16 vCPUs (Intel Xeon)."]}}